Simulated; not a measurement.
{"formula": "CrTeS", "space_group": "F-43m", "property": "lattice thermal conductivity", "of": {"temperature_K": 300}, "method": {"name": "the phonons' Boltzmann equation with three-phonon, four-phonon and isotope scattering but none by electrons or spins, and wave-like tunnelling between branches, on forces from r²SCAN", "program": "The DFT code, phono3py 4.13 and FourPhonon 1.3, with our own scripts for the force constants", "known_error": "In our test on six metals, against the lattice's part in published calculations that have the electrons' scattering, three came within 15% and three were about 2 to 4 times too high, and four carbides and nitrides that we checked for their high values were 4 to 9 times too high."}, "notes": ["Te and S are ordered here on sites with like surroundings, over which a real sample may mix them at random. The conductivity is the ordered model's. Scattering by disorder is left out, so the disordered alloy's may be several times lower, above all where it mixes unlike masses.", "The conductivity is a mean over directions, for the perfect lattice as it is at 0 K, whether or not that survives to this temperature.", "The force constants were fitted to the forces in 32 randomly displaced supercells, without the long-range forces of Born charges, which need a gap.", "In r²SCAN the crystal has no gap, or one of under 0.1 eV. Heat that electrons carry, which is most of a good metal's, is left out, and so is their scattering of phonons. In our test, InAs, InSb and black phosphorus, whose calculated gaps are under 0.1 eV, came within 13% of their measured conductivities. Cu, TiC and θ-TaN came within 15% of the lattice's part in published calculations that have that scattering, but W was 4 times as high. Al was about 2 to 3.5 times as high as published even without it. TiN, HfN, TaC and NbC, which were checked for their high values, were 4 to 9 times as high as published lattice parts.", "The strongest bonds set the cubic forces' share, which says little of a loosely held atom.", "The carriers' medians are weighted by the heat that each mode carries, and that of the free path needn't be the product of the other two. These medians follow whichever modes still carry the heat, so more scattering can raise them.", "Branches are counted from the lowest at each wavevector.", "The phonons' mesh has 729 wavevectors, and a listed mode's share of the heat is that of all its equivalent wavevectors together. The modes nearest Γ also stand for the longer waves that the mesh misses, so their shares, and those of the lowest frequencies, depend on the mesh.", "Tunnelling between branches is in the conductivity, and is left out of the shares of the heat and of the medians.", "The heat capacity and the diffusivity too are the vibrations' alone.", "The supercells' electrons are smeared by 0.2 eV, which weakens any anomaly that comes from the Fermi surface.", "Wavevectors q are in the reciprocal axes of the conventional cell.", "The values leave out spin–orbit coupling.", "The remaining notes are on the crystal's structure and ground state.", "Without a U, r²SCAN can turn an insulating sulfide or selenide with moments into a metal, as r²SCAN did GaV₄S₈ in our tests, though most such metals had no gap in HSE06 either.", "r²SCAN can give a metal moments that are too large, or that the real one lacks, and can choose the wrong order."], "caution": "Some of these results are doubtful; see the notes after them.", "values": {"conductivity_W_per_m_K": 1.5, "isotopically_pure_conductivity_W_per_m_K": 1.5, "conductivity_in_100_nm_grains_W_per_m_K": 1.2, "frequency_below_which_heat_is_carried_in_100_nm_grains_cm-1": {"50%": 32, "90%": 85}, "percent_of_heat_by_the_lowest_three_branches_in_100_nm_grains": 72, "lattice_thermal_diffusivity_mm2_per_s": 0.9, "isochoric_heat_capacity_MJ_per_m3_K": 1.69, "heat_carriers": {"median_free_path_nm": 17, "median_speed_km_per_s": 1.4, "median_lifetime_ps": 11, "percent_of_heat_capacity_that_carries_half_the_heat": 1.4}, "frequency_below_which_heat_is_carried_cm-1": {"50%": 28, "90%": 80}, "percent_of_heat_by_frequency_cm-1": {"0 to 10": 5, "10 to 20": 31, "20 to 30": 19, "30 to 40": 17, "40 to 50": 5, "50 to 60": 3, "60 to 70": 5, "70 to 80": 4, "80 to 90": 5, "90 to 100": 3, "over 100": 3}, "percent_of_heat_by_branch": {"1": 30, "2": 26, "3": 21, "4": 6, "5": 2, "6": 2, "7 to 36": 12}, "modes_that_carry_the_most_heat": [{"branch": 3, "at": "q = (1/9, 1/9, 1/9)", "equivalent_wavevectors": 8, "frequency_cm-1": 20, "speed_km_per_s": 3.0, "lifetime_ps": 42, "percent_of_heat": 8.2}, {"branch": 1, "at": "q = (1/3, 1/9, 1/9)", "equivalent_wavevectors": 24, "frequency_cm-1": 15, "speed_km_per_s": 2.1, "lifetime_ps": 23, "percent_of_heat": 4.8}, {"branch": 1, "at": "q = (4/9, 2/9, 0)", "equivalent_wavevectors": 24, "frequency_cm-1": 20, "speed_km_per_s": 2.1, "lifetime_ps": 17, "percent_of_heat": 3.2}, {"branch": 2, "at": "q = (1/3, 1/9, 1/9)", "equivalent_wavevectors": 24, "frequency_cm-1": 17, "speed_km_per_s": 1.5, "lifetime_ps": 29, "percent_of_heat": 3.0}, {"branch": 2, "at": "q = (2/9, 0, 0)", "equivalent_wavevectors": 6, "frequency_cm-1": 12, "speed_km_per_s": 1.6, "lifetime_ps": 75, "percent_of_heat": 2.9}, {"branch": 1, "at": "q = (2/9, 0, 0)", "equivalent_wavevectors": 6, "frequency_cm-1": 12, "speed_km_per_s": 1.6, "lifetime_ps": 75, "percent_of_heat": 2.9}, {"branch": 1, "at": "q = (2/9, 2/9, 0)", "equivalent_wavevectors": 12, "frequency_cm-1": 5, "speed_km_per_s": 1.9, "lifetime_ps": 29, "percent_of_heat": 2.8}, {"branch": 3, "at": "q = (1/3, 1/9, 1/9)", "equivalent_wavevectors": 24, "frequency_cm-1": 32, "speed_km_per_s": 2.2, "lifetime_ps": 12, "percent_of_heat": 2.7}], "heat_capacity_weighted_anharmonic_linewidth_percent_of_frequency": 2.8, "cubic_forces_at_classical_thermal_displacements_percent_of_harmonic": 20, "four_phonon_percent_of_heat_carrying_phonons_scattering": 8, "tunnelling_percent_of_conductivity": 10}, "structure": {"cell": {"a": 10.275}, "sites": [["Cr", "16e", 0.1058, 0.1058, 0.1058], ["Te", "16e", 0.3706, 0.3706, 0.3706], ["S", "16e", 0.8807, 0.8807, 0.8807]], "relaxed_in": "r²SCAN", "starting_structure": "a calculated one from the Open Quantum Materials Database"}, "ground_state": {"method": "r²SCAN", "program": "dft", "energy_above_hull_meV_per_atom": 125, "magnetic_order": "antiferromagnetic"}, "notes_on_the_results": {"notes": ["The forces are those of the antiferromagnetic state that was calculated, at 0 K. Its spins then have less symmetry than the crystal, so the fit averages the force constants over their domains, and misses the harmonic forces by 7.0%. Heat that the spins carry is left out, and so is their scattering of phonons. That scattering would lower the lattice's part, above all where the spins are disordered.", "The conductivity would be 9% higher without four-phonon scattering, and 4% lower in the relaxation-time approximation.", "Our own correction for the longest sound waves, which phono3py's mesh samples poorly, gives 9% of the conductivity.", "The grains' walls are taken to scatter every phonon. The conductivity in grains includes 0.13 W/(m K) of tunnelling, which was calculated again with the walls' scattering added to the modes' widths.", "Tunnelling isn't calculated again for the mean values without four-phonon scattering and with one isotope of each element, but is held at 0.15 W/(m K).", "By the fitted force constants, the lowest optical mode at Γ is 80 cm⁻¹, with 87% of its kinetic energy on Te and 11% on Cr; and the lowest mode of the waves that double the cell, at L, is 28 cm⁻¹, moving the atoms mostly across the wavevector, with 65% of its kinetic energy on Te, 22% on Cr and 14% on S. Under 40 cm⁻¹ the fit can be off by tens of cm⁻¹, and can hide a weak instability. A mode can be low because its atoms are heavy, so these shares needn't show which atom is held most loosely. But a separate calculation by frozen waves gave 62 cm⁻¹ for the lowest optical mode at Γ and 8 cm⁻¹ for the lowest mode of the waves that double the cell. So at least one of the two calculations is off there, and the conductivity may be too.", "In its harmonic spectrum, by frozen waves, a mode at Γ or on the zone's boundary is too soft, beside the calculation's noise, to be sure of its frequency or that it's real.", "The remaining notes are on the crystal's structure and ground state.", "In its magnetic order, a distortion strains the crystal by up to 1.1% and shifts atoms by up to 0.03 Å, which is averaged out in the structure that is given."]}, "run_times": {"this_property": ["Drawing of randomly displaced supercells: 1 s on 4 vCPUs (Intel Xeon).", "r²SCAN single point, 36 runs (spin-polarised): from 79 s (72 atoms, 12 k-points) to 6.7 min (72 atoms, 48 k-points) on 16 vCPUs (AMD EPYC), summing to 2.0 h.", "phono3py and FourPhonon, phonon Boltzmann transport with three-phonon scattering and randomly sampled four-phonon processes, after a fit of force constants to given forces (12 atoms, 729 three-phonon q-points): 58 s on 16 vCPUs (AMD EPYC).", "Together these used 33 vCPU-hours."]}}